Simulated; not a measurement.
{"formula": "CrSb(PO4)2", "space_group": "P2_1/m", "property": "altermagnetism and spin splitting", "method": {"name": "r²SCAN+U (U = 1 eV on Cr)", "program": "dft", "known_error": "Its classing of a given order agreed with a second analysis for all 137 antiferromagnets in our tests, so it is as sure as the calculated order and structure."}, "notes": ["The values leave out spin–orbit coupling.", "The remaining notes are on the crystal's structure and ground state.", "In our tests on oxides, the gap in r²SCAN with a U missed measured ones by 0.5 eV on average, and was about as often too wide as too narrow.", "r²SCAN+U can choose the wrong magnetic order, or give one to a crystal that really has none."], "values": {"is_altermagnet": false, "largest_spin_moment_within_a_sphere_μB": 2.41}, "structure": {"cell": {"a": 4.828, "b": 5.802, "c": 10.993, "beta": 100.65}, "sites": [["Cr", "2e", 0.0476, 0.25, 0.3037], ["Sb", "2e", 0.4941, 0.25, 0.7704], ["P", "2e", 0.5609, 0.25, 0.126], ["P", "2e", 0.8854, 0.25, 0.5706], ["O", "2e", 0.2082, 0.25, 0.6126], ["O", "2e", 0.2805, 0.25, 0.1702], ["O", "2e", 0.5434, 0.25, 0.9904], ["O", "2e", 0.8181, 0.25, 0.4305], ["O", "4f", 0.2469, 0.5461, 0.8062], ["O", "4f", 0.244, 0.537, 0.3744]], "relaxed_in": "r²SCAN+U (U = 1 eV on Cr)", "starting_structure": "a calculated one from the Materials Project"}, "ground_state": {"method": "r²SCAN+U", "program": "dft", "energy_above_hull_meV_per_atom": 83, "magnetic_order": "antiferromagnetic"}, "notes_on_the_results": {"notes": ["In the calculated order, spins are opposed in all of the Cr–Cr pairs at 4.83 Å and in all at 5.29 Å. The real crystal's pattern can be another.", "It isn't an altermagnet, since a translation takes one spin's atoms to the other's, which makes the two spins' bands the same at every k-point. None of the orders that were searched is one."]}}